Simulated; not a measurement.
{"formula": "CrFeAlB2", "space_group": "Amm2", "property": "magnetic ground state among collinear orders", "method": {"name": "r²SCAN", "program": "dft", "known_error": "On metals of V to Ni other than oxides and halides in our tests, it told rightly whether a magnet has a net moment or is an antiferromagnet in 82 of 96, made strong magnets' net moments 14% too large on average, and gave moments to 13 of 22 that have no magnetic order. Its competing phases and elements may have used any of our builds. Put on one zero, their energies agreed within 0.13 meV per atom in nine of ten, but about one magnetic run in fifty ended in another state."}, "notes": ["The moments are spins alone, and a site's is that within a sphere whose radius is about 0.4 of its atom's shortest bond.", "The polarisation is averaged over about 0.1 eV.", "Moments that are too large can reverse the polarisation's sign, as they do in iron.", "r²SCAN puts the magnetic metals Cr, Fe and Co too low in energy beside many of their compounds, so one that has been made can seem unstable, most of all where that element is among its competing phases.", "In our tests r²SCAN made most magnetic metals' net moments too large, a few by over half. A weak moment can be several times too large, and even a large one may not be real."], "caution": "Some of these results are doubtful; see the notes after them.", "values": {"magnetic_order": "ferrimagnetic", "kind_of_order_is_decided_in_this_method": true, "net_moment_μB_per_formula_unit": 1.0, "magnetisation_T": 0.25, "site_moments_μB": {"Cr": -0.42, "Fe": 1.52}, "spin_polarisation_at_fermi_level_percent": 36, "list_of_orders": [{"order": "parallel spins on Fe with Cr opposed", "energy_meV_per_magnetic_atom": 0}, {"order": "spins opposed in all of the Cr–Fe pairs at 2.65 Å, none of the Fe–Fe pairs at 2.88 Å, none of the Cr–Cr pairs at 2.93 Å, none of the Fe–Fe pairs at 2.93 Å and none of the Cr–Fe pairs at 3.24 Å", "energy_meV_per_magnetic_atom": 19.7}, {"order": "spins opposed in all of the Cr–Fe pairs at 2.65 Å, none of the Fe–Fe pairs at 2.88 Å, half of the Cr–Cr pairs at 2.93 Å, half of the Fe–Fe pairs at 2.93 Å and all of the Cr–Fe pairs at 3.24 Å (0.3 μB on Cr)", "energy_meV_per_magnetic_atom": 40}]}, "structure": {"cell": {"a": 2.926, "b": 2.884, "c": 10.928}, "sites": [["Cr", "2a", 0, 0, 0], ["Fe", "2a", 0, 0, 0.2969], ["Al", "2b", 0.5, 0, 0.6506], ["B", "2b", 0.5, 0, 0.4446], ["B", "2b", 0.5, 0, 0.8553]], "relaxed_in": "r²SCAN", "starting_structure": "a calculated one from the Open Quantum Materials Database"}, "ground_state": {"method": "r²SCAN", "program": "dft", "energy_above_hull_meV_per_atom": 16}, "notes_on_the_results": {"notes": ["By their coarse meshes of k-points, the list's energies can be several meV off.", "No state is clearly lower than this one, of those found from 19 collinear starts. The list's distances and energies, per Fe, are from rougher runs with fewer k-points, on the structure relaxed from parallel spins. With the two compared states relaxed and with the full k-points, the best other state whose large spins aren't parallel lies 18.6 meV per Fe higher. The list leaves out further states, from +105 up."]}}